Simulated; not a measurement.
{"formula": "Ag2RuF6", "space_group": "C2/m", "property": "refractive index and optical absorption", "method": {"name": "r²SCAN by independent particles, moved to HSE06's gap, without excitons, local fields, phonons or spin–orbit coupling", "program": "dft", "known_error": "We have no test on magnets, and in our tests on 54 other crystals with direct gaps over 1.2 eV, it missed the refractive index measured below the gap by 3% on average."}, "notes": ["The onsets share the error of HSE06's gap. In our one test on a magnet of a 4d or 5d metal HSE06's gap was about 2 eV wider than the measured one, and in 44 magnetic insulators of 3d metals it missed by 0.7 eV on average.", "The remaining notes are on the crystal's structure and ground state.", "r²SCAN can choose the wrong magnetic order, or give one to a crystal that really has none."], "caution": "Some of these results are doubtful; see the notes after them.", "structure": {"cell": {"a": 5.8, "b": 9.318, "c": 4.917, "beta": 94.96}, "sites": [["Ag", "4g", 0, 0.3472, 0], ["Ru", "2c", 0, 0, 0.5], ["F", "4i", 0.2637, 0, 0.2989], ["F", "8j", 0.1436, 0.1479, 0.7407]], "relaxed_in": "r²SCAN", "starting_structure": "a calculated one, made by putting other elements into a structure from the Materials Project or the Crystallography Open Database and relaxing it with the learned potential PET-OMat"}, "values": {"refractive_index_at_long_wavelengths": 1.82, "electronic_permittivity": 3.31, "refractive_index_at_589_nm": 1.89, "refractive_index_at_589_nm_by_polarisation": {"at 16° from b": 1.87, "at 21° from c": 1.89, "at 14° from a": 1.92}, "birefringence_at_long_wavelengths": 0.043, "birefringence_at_589_nm": 0.053, "abbe_number": null, "onset_of_direct_absorption_at_1_per_μm_eV": 2.5, "onset_above_band_gap_eV": 0.1, "onset_of_direct_absorption_at_10_per_μm_eV": 3.42, "direct_absorption_at_589_nm_per_μm": 0, "efficiency_of_an_ideal_solar_cell_0.5_μm_thick_by_direct_absorption_percent": 6.4}, "ground_state": {"method": "r²SCAN", "program": "dft", "energy_above_hull_meV_per_atom": 0, "magnetic_order": "antiferromagnetic", "kind_of_order_is_decided_in_this_method": false}, "notes_on_the_results": {"notes": ["Every transition is moved up by 1.76 eV, which makes the least direct gap 2.44 eV, as in HSE06. The band gap in HSE06 is 2.40 eV, and without phonons nothing is absorbed between the two.", "The transition across r²SCAN's least direct gap is forbidden or nearly so: its Kane energy 2|p|²/m is under 0.01 eV. No transition at that point up to 3.0 eV higher has a mean Kane energy of 1 eV.", "Some polarisation reaches 1 per μm at 2.48 eV, but from 2.66 to 3.03 eV none does, and only at 3.17 eV do they all. The first polarisation lies at 49° from b and the last at 42° from b, 13° apart. In between, the strongest absorption falls back to 0.00 per μm, at 2.83 eV.", "Up to 9 eV, the mean ε₂, smoothed, has 5 peaks, of which the lowest in energy and the most prominent are 0.26 at 2.6 eV, 1.8 at 4.0 eV, 2.9 at 5.7 eV and 2.7 at 6.6 eV.", "The mean index rises by 0.1098 from 656 to 486 nm, for an Abbe number of 8.1, which doesn't count, since the crystal absorbs at or near those wavelengths.", "Sunlight (AM1.5G) offers 7.5 mA/cm² above the band gap of 2.40 eV, of which a film 500 nm thick on a mirror, with no reflection at its front, absorbs 3.3. With only the radiative loss of a perfect absorber with that gap, a film's efficiency would be 6.4%. That is as uncertain as the absorption near the edge.", "The shift exceeds the gap that it corrects, so the strength of the absorption near the edge is uncertain. Where that absorption is strong, the index is uncertain too, even at long wavelengths. In a magnet one shift for all transitions is crude, and those within an ion's own shell, which colour many such crystals, are missing.", "A weaker band lies below the main absorption, and the onset at 1 per μm may be either's.", "The remaining notes are on the crystal's structure and ground state.", "The magnetic order is undecided, since the lowest states are too close to rank with confidence.", "The gap depends on the order: in r²SCAN and on the same k-points, another state, with a net moment of 2.0 μB per formula unit, has a gap that is 0.12 eV narrower.", "Without a U, the gap in r²SCAN of a compound with moments on an open d shell can be several times too narrow.", "The ground state leaves out spin–orbit coupling, which is strong on Ru, and can change or remove the moments, and with them the order and any gap."]}, "run_times": {"this_property": ["HSE06 single point with band energies (18 atoms, 32 k-points, bands at 6 k-points, spin-polarised): 73 s on 16 vCPUs (AMD EPYC).", "r²SCAN single point with independent-particle optics, 2 runs (18 atoms, 162 k-points, spin-polarised): 70 s (1 k-point for the optics, 34 empty bands) and 24 min (66 empty bands) on 16 vCPUs (AMD EPYC).", "Together these used 7.0 vCPU-hours."]}}